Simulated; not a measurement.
{"formula": "Hf2Te3Se", "space_group": "P-3m1", "property": "Bader charges", "method": {"name": "r²SCAN+rVV10, with Bader's analysis of the density", "program": "our DFT code", "known_error": "In our tests on over 100 crystals, our DFT code's and VASP's mean charges of an element differed by 0.01 e in the median, and by about 0.3 e at most, in perchlorates, where our DFT code's match a calculation with all the electrons."}, "notes": ["Sites are numbered by element in the order of the structure's list, and are given only where an element's atoms differ by 0.05 e or more.", "A Bader charge is not an oxidation state: in a salt it's usually smaller, and in an alloy it also counts how the atoms share the space.", "Our own script averages the atoms' charges, and gives any maximum of the density on a bond between two like atoms of a non-metal or metalloid to those atoms.", "Electrons between the atoms, as in an electride, count as an atom's unless the density has a maximum there.", "The values leave out spin–orbit coupling."], "caution": "The crystal's structure or ground state is in some doubt; see the notes after the results.", "structure": {"cell": {"a": 7.824, "c": 6.712}, "sites": [["Hf", "1a", 0, 0, 0], ["Hf", "3e", 0.5, 0, 0], ["Te", "6i", 0.1666, 0.8334, 0.2654], ["Se", "2d", "1/3", "2/3", 0.7825]], "relaxed_in": "r²SCAN+rVV10", "starting_structure": "a calculated one from the Alexandria database"}, "values": {"mean_charges_e": {"Hf": 1.88, "Te": -0.89, "Se": -1.09}, "charges_of_unlike_sites_e": {"Hf1": 1.8, "Hf2": 1.91}, "mean_basin_volumes_Å3": {"Hf": 14.4, "Te": 38.8, "Se": 32.7}}, "ground_state": {"method": "r²SCAN+rVV10", "program": "our DFT code", "energy_above_hull_meV_per_atom": 11, "magnetic_order": "none"}, "notes_on_the_results": {"notes": ["The remaining notes are on the crystal's structure and ground state.", "The ground state's bands, in r²SCAN+rVV10, touch or overlap only slightly, and that functional can close a real gap.", "Spin–orbit coupling takes the ground state's density of states at the Fermi level from 0.07 to 0.11 per eV per atom."]}, "run_times": {"this_property": ["Our DFT code, r²SCAN+rVV10 single point with Bader charges (12 atoms, 384 k-points): 24 s on 16 vCPUs (Intel Xeon)."]}}